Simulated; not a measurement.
{"formula": "LaOF", "space_group": "R-3m", "property": "point defect", "of": {"defect": "Tb on La's site"}, "method": {"name": "HSE06 supercell at one k-point, with the atoms held where r²SCAN left them after a search in PBEsol, and corrected for its size, with the 4f electrons of Tb held in the core, as many as Tb³⁺ has", "program": "VASP 6.6.1, with our DFT code for the band gap and the permittivities, and pydefect 0.10.1 for the correction", "known_error": "This sort of defect wasn't checked systematically, but donors' levels deeper than 0.1 eV were 0.3 eV from measured ones on average, and anion vacancies' 0.5 eV; any level at which the 4f shell of Tb gains or loses an electron is missing, and so is any charge that needs one; it binds localised holes less deeply than our study in r²SCAN, by up to 2 eV in the widest gaps."}, "notes": ["Charges from +2 to −2 were calculated, in a supercell of 66 atoms whose images lie 10.7 Å apart. There, at one mean-value k-point, away from Γ, VASP relaxed 15 defect structures with PBEsol, and then, with r²SCAN, the best at each charge that the defect held. A relaxation stops, often at its first step in the second functional, once it is predicted to gain under 4 meV more in the first or 8 meV in the second, and that gain is counted. One that runs out of steps may have up to 50 meV left. The size correction (after Kumagai and Oba) uses a static permittivity of 12.7 to 14.7 by axis.", "An electron that might trap itself beside it wasn't sought.", "The remaining notes are on the crystal's structure and ground state.", "The gap in r²SCAN is typically 20 to 30% too narrow, by our tests."], "caution": "Some of these results are doubtful; see the notes after them.", "values": {"stable_charges": null, "transition_levels": null}, "structure": {"cell": {"a": 4.049, "c": 20.224}, "sites": [["La", "6c", 0, 0, 0.2419], ["O", "6c", 0, 0, 0.1228], ["F", "6c", 0, 0, 0.3706]], "relaxed_in": "r²SCAN", "starting_structure": "a calculated one from the Materials Project"}, "ground_state": {"method": "r²SCAN", "program": "our DFT code", "energy_above_hull_meV_per_atom": 0, "magnetic_order": "none"}, "notes_on_the_results": {"notes": ["VASP then ran HSE06 on four of the defect's structures and on the perfect cell, with the atoms held. Those are the states that were stable in r²SCAN or might become so, and the hybrid hasn't tested any other charge. The valence-band top is the perfect cell's highest level, moved by r²SCAN's step from its k-point to the true top, and the gap of 5.9 eV is HSE06's by our DFT code.", "Its levels in HSE06 aren't settled, since the study in r²SCAN, with self-interaction taken out, traps a hole on it, and the hybrid binds it less than that study does, and by under 0.6 eV if at all, on a structure from that study.", "Counting from the valence-band top, the study from r²SCAN's energies, in the same gap, has (+1/0) at 0.81 eV; (0/−1) at 5.21 eV; (−1/−2) at 5.34 eV. That study's energy at a charge of +1 isn't plain r²SCAN's, whose self-interaction tends to spread a carrier. The trapped hole's energy is taken from its orbital, as calculated in the same structure without that carrier. Not all of that study's levels are settled.", "These further numbers aren't settled. By HSE06's own states, at +1, 0, −1 and −2, (+1/0) lies 0.38 eV above the valence-band top, (0/−1) lies 0.51 eV below the conduction-band bottom and (−1/−2) lies 0.39 eV below the conduction-band bottom."]}, "run_times": {"this_property": ["Our DFT code, r²SCAN single point (6 atoms, 108 k-points): 5 s on 4 vCPUs (AMD EPYC).", "Our DFT code, HSE06 single point with band energies (6 atoms, 64 k-points, bands at 1 k-point): 16 s on 16 vCPUs (AMD EPYC).", "Our DFT code, r²SCAN single point with band energies (6 atoms, 196 k-points, bands at 4 k-points): 5 s on 4 vCPUs (AMD EPYC).", "Our DFT code, r²SCAN DFPT Γ-point phonons, permittivity and Born charges with their ground state (6 atoms, 108 k-points, further k-points of its own for the field's response): 23 s on 4 vCPUs (AMD EPYC).", "pydefect, finite-size charge corrections, 22 runs: 2 to 3 s each on 4 vCPUs, summing to 49 s.", "Its runs, timed or not, include those on the perfect crystal, and the semilocal search for the defect's structures."]}}